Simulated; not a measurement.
{"formula": "Ba2Sb", "space_group": "Cmcm", "property": "orbital make-up of the electronic states", "method": {"name": "r²SCAN+rVV10, with Löwdin's projections of the states", "program": "our DFT code", "known_error": "In our tests on 61 crystals, our DFT code and VASP agreed within 0.05 eV on a centre and 1 point on a share nine times in ten, but another choice of orbitals often changes a share by 10 to 60% of itself, and typically moves a centre by 0.1 eV, or by 0.3 for an early metal's d and 0.7 for a metal's p."}, "notes": ["Our DFT code projects the states on free atoms' orbitals, made orthogonal by Löwdin's method, and our own script averages over energy, so counts and shares are approximate.", "The values leave out spin–orbit coupling."], "caution": "Some of these results are doubtful; see the notes after them.", "structure": {"cell": {"a": 4.979, "b": 14.249, "c": 7.545}, "sites": [["Ba", "4a", 0, 0, 0], ["Ba", "4c", 0, 0.292, 0.25], ["Sb", "4c", 0, 0.6186, 0.25]], "relaxed_in": "r²SCAN+rVV10", "starting_structure": "a calculated one from the Alexandria database"}, "values": {"filled_shells": null, "shares_at_the_fermi_level_percent": null}, "ground_state": {"method": "r²SCAN+rVV10", "program": "our DFT code", "energy_above_hull_meV_per_atom": 65, "magnetic_order": "ferromagnetic", "kind_of_order_is_decided_in_this_method": false}, "notes_on_the_results": {"notes": ["A run for this analysis departs from the ground state's: a moment differs by 0.39 μB. So one of the two isn't converged, or they are in different states. For that reason its figures, which follow, don't count as the crystal's values. Filled states per atom, of the shells that this analysis covers, with their centre, and in brackets their mean energies around the 10% and the 90% mark: Ba 5p, 6.0 electrons at −14.58 eV (−14.88 to −14.21); Sb 5s, 1.8 electrons at −8.86 eV (−9.08 to −8.49); Sb 5p, 4.9 electrons at −2.08 eV (−2.77 to −1.58). Energies are from the Fermi level, and states are counted down to −17 eV. A shell may have gaps between its marks, and a little weight in a distant band can pull either one far out.", "A run for this analysis departs from the ground state's: a moment differs by 0.39 μB. So one of the two isn't converged, or they are in different states. For that reason its figures, which follow, don't count as the crystal's values. States at the Fermi level, per eV and per atom of each element: Ba 5d 0.334, Sb 5s 0.005 and Sb 5p 0.031. So the states there are 78% Ba 5d, 1% Sb 5s, 4% Sb 5p and 17% in other orbitals. The d shell of Ba is wide enough to take in part of its neighbours' states, so its share can be too high. All the states, of both spins, per eV and atom: 0.285 at the Fermi level. Below it they average 0.444 over 0.3 eV and 0.252 over 1.5 eV, and above it 0.800 and 1.138. Averaged over about 0.1 eV, the curve that gives those means has 0.632 at its own Fermi level, so the figures at the Fermi level depend much on how the states are smeared and sampled. Within 1.5 eV of the Fermi level, and averaged over about 0.1 eV, that density is highest (1.77) at +1.00 eV, and stays above half of that from +0.58 to +1.38 eV. It is lowest (0.005) at −1.05 eV.", "The remaining notes are on the crystal's structure and ground state.", "Another structure of this formula, one from the Materials Project in space group I4/mmm, lies 43 meV per atom below the crystal.", "DFT often gives a metal weak moments that the real one lacks, so this one's may not be real."]}, "run_times": {"this_property": ["Our DFT code, r²SCAN+rVV10 single point with density of states, 8 runs (6 atoms, 1,764-point k-mesh for the density of states, spin-polarised): from 93 s (320 k-points) to 6.6 min (1,008 k-points) on 16 vCPUs (Intel Xeon), summing to 24 min.", "Of these, the runs added for the analysis of the shells (methods run: r²SCAN+rVV10) used 2.8 vCPU-hours.", "Of these, the runs added for the analysis of the Fermi level (methods run: r²SCAN+rVV10) used 3.7 vCPU-hours.", "A calculation may also rest on runs that weren't added for it."]}}